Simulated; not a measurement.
{"formula": "Ca3Rh8In", "space_group": "R3m", "property": "electric field gradients and quadrupole couplings", "method": {"name": "r²SCAN", "program": "dft", "known_error": "In our tests on 74 crystals, 83 quadrupole couplings of various elements lay typically 10% from the measured ones, and within 25% four times in five, though small ones can be far off."}, "notes": ["The gradients are for atoms at rest. Vzz is the tensor's principal value of largest size. A coupling is the size of eQVzz/h, for the isotope's tabulated quadrupole moment Q (Stone, IAEA, INDC(NDS)-0833, 2021). A site's number counts its element's sites in the structure's order.", "Spin–orbit coupling is left out, which can move the gradients at and beside In. In our tests it moved some heavy elements' by next to nothing, and Bi's in Bi₂Se₃ by over half."], "caution": "Some of these results are doubtful; see the notes after them.", "values": {"sites": {"Ca1": {"Vzz_1e21_V_per_m2": 0.54, "asymmetry": 0.0, "isotope": "43Ca", "quadrupole_coupling_size_MHz": 0.537, "highest_NQR_line_MHz": 0.115}, "Ca2": {"Vzz_1e21_V_per_m2": -0.03}, "Ca3": {"Vzz_1e21_V_per_m2": -0.55, "asymmetry": 0.0, "isotope": "43Ca", "quadrupole_coupling_size_MHz": 0.543, "highest_NQR_line_MHz": 0.116}, "Rh1": {"Vzz_1e21_V_per_m2": null}, "Rh2": {"Vzz_1e21_V_per_m2": 0.41, "asymmetry": 0.0}, "Rh3": {"Vzz_1e21_V_per_m2": -1.05, "asymmetry": 0.06}, "Rh4": {"Vzz_1e21_V_per_m2": 0.98, "asymmetry": 0.65}, "In": {"Vzz_1e21_V_per_m2": -0.45, "asymmetry": 0.0, "Vzz_axis": "along c (towards a neighbouring Ca)", "isotope": "115In", "quadrupole_coupling_size_MHz": 8.34, "highest_NQR_line_MHz": 1.39}}}, "structure": {"cell": {"a": 5.27, "c": 25.792}, "sites": [["Ca", "3a", 0, 0, 0], ["Ca", "3a", 0, 0, 0.1257], ["Ca", "3a", 0, 0, 0.5014], ["Rh", "3a", 0, 0, 0.3129], ["Rh", "3a", 0, 0, 0.8128], ["Rh", "9b", 0.1658, 0.8342, 0.8979], ["Rh", "9b", 0.1676, 0.8324, 0.3949], ["In", "3a", 0, 0, 0.6259]], "relaxed_in": "r²SCAN", "starting_structure": "a calculated one from the Alexandria database"}, "ground_state": {"method": "r²SCAN", "program": "dft", "energy_above_hull_meV_per_atom": 45, "magnetic_order": "none"}, "notes_on_the_results": {"notes": ["In 10²¹ V/m², Vzz comes out as +0.16 (asymmetry 0.00) at Rh1. That isn't given as a value, since it changes much with the k-points.", "By Löwdin's projections, In's p orbital along the axis of Vzz holds 0.71 electrons, and the two across it 0.71 each on average. These counts move charge from anions to cations, so they compare only between sites with like neighbours, and to about 0.03 electron. In our tests an imbalance of under 0.2 electron followed the gradient poorly.", "At Ca1, Ca2, Ca3, Rh2, Rh3 and Rh4, a coarser mesh of k-points may change the gradient by up to a quarter, or by 0.04 × 10²¹ V/m² where it is small.", "At Ca2 the asymmetry comes out as 0.00, and 43Ca's coupling and highest NQR line as 0.031 and 0.007 MHz. Only Vzz is given as a value, and it shows only that the gradient is near zero, since in a metal so small a one may be mostly the k-mesh's noise."]}, "run_times": {"this_property": ["r²SCAN single point with electric field gradients (12 atoms, 864 k-points): 15 s on 16 vCPUs (AMD EPYC).", "r²SCAN single point with electric field gradients (12 atoms, 500 k-points): 46 s on 4 vCPUs (AMD EPYC).", "r²SCAN single point (12 atoms, 500 k-points): 52 s on 4 vCPUs (AMD EPYC).", "Together these used 11 vCPU-minutes."]}}